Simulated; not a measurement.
{"formula": "MgIn2S4", "space_group": "Imma", "property": "the elastic constants, and the bulk, shear and Young's moduli", "method": {"name": "small strains, starting from the crystal as relaxed in revPBE+D3", "program": "our DFT code", "run_in": "revPBE+D3", "as_run": ["Our DFT code strained the relaxed crystal, in revPBE+D3."], "by_quantity": ["elastic constant C₁₁, elastic constant C₁₂, elastic constant C₁₃, elastic constant C₃₃, elastic constant C₄₄, elastic constant C₆₆: revPBE+D3; in the model cell's axes, which needn't be the real crystal's"], "in_general": "The cell is strained slightly along each independent direction, its atoms are relaxed, and the elastic constants are read from the stresses, in the ground state's own method and magnetic order. The moduli are Hill's means for a dense polycrystal at 0 K. They say how a perfect crystal gives at first, and nothing of when it yields or breaks. Our DFT code, VASP or ABINIT gives the forces and stresses, and our own scripts fit the constants to them. Outside our DFT code they also relax the atoms, and they correct VASP's stress for its cutoff.", "caveats": ["The real crystal is a cubic spinel that is mostly inverse, with Mg and In mixed on the octahedral sites. This is an ordered model of the wholly inverse one, in Imma, whose a and b axes lie at 45° to the cube's."]}, "notes": ["Our DFT code strained the relaxed crystal, in revPBE+D3."], "structure": {"cell": {"a": 7.614, "b": 7.518, "c": 10.659}, "sites": [["Mg", "4a", 0, 0, 0], ["In", "4c", 0.25, 0.25, 0.25], ["In", "4e", 0, 0.25, 0.6149], ["S", "8h", 0, 0.011, 0.2404], ["S", "8i", 0.2266, 0.25, 0.0073]], "relaxed_in": "revPBE+D3", "starting_structure": "a guess, made by putting its elements into the structure of NiFe2O4 from the Materials Project"}, "values": {"bulk_modulus_in_GPa": 73, "shear_modulus_in_GPa": 26, "Young's_modulus_in_GPa": 69}, "notes_on_the_results": {"notes": ["Elastic constants in GPa (atoms relaxed under strains of about 1%, x along a and y in the plane of a and b): C₁₁ = 124, C₁₂ = 37.9, C₁₃ = 64.7, C₂₂ = 111, C₂₃ = 63.1, C₃₃ = 90.9, C₄₄ = 38.6, C₅₅ = 41.0, C₆₆ = 13.0.", "A polycrystal, by Hill's mean: bulk modulus 73.0 GPa, shear modulus 25.7 GPa, Young's modulus 69.0 GPa, Poisson's ratio 0.34."]}, "run_times": {"this_calculation": ["Our DFT code, revPBE+D3 relaxation in a fixed cell for the elastic constants, 6 runs (14 atoms, 72 k-points): from 8 s (4 steps) to 17 s (3 steps) on 16 vCPUs (AMD EPYC), summing to 66 s.", "Our DFT code, revPBE+D3 relaxation in a fixed cell for the elastic constants (14 atoms, 72 k-points, 3 steps): 15 s on 4 vCPUs (AMD EPYC).", "Together these used 19 vCPU-minutes."]}}